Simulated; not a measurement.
{"formula": "SmCoSb2", "space_group": "P4/nmm", "property": "orbital make-up of the electronic states", "method": {"name": "r²SCAN, with Löwdin's projections of the states", "program": "our DFT code", "known_error": "In our tests on 61 crystals, our DFT code and VASP agreed within 0.05 eV on a centre and 1 point on a share nine times in ten, but another choice of orbitals often changes a share by 10 to 60% of itself, and typically moves a centre by 0.1 eV, or by 0.3 for an early metal's d and 0.7 for a metal's p."}, "notes": ["Our DFT code projects the states on free atoms' orbitals, made orthogonal by Löwdin's method, and our own script averages over energy, so counts and shares are approximate.", "A shell's centre is the mean energy of the middle 80% of its filled states, over all its element's atoms, and its marks are the means around their 10% and 90% points. Its count includes its share of the bonds, so a formally empty shell has one too.", "Energies are from the Fermi level, and states are counted down to −12 eV, or −17 for Sm 5d, Sb 5s and Sb 5p. A shell may have gaps between its marks, so its centre is a mean and needn't be a level. Weight in a distant band can pull a mark far out, and the centre too.", "Densities of states are of both spins, and are converged to about 5%, except beside narrow peaks and in dips. Those at the Fermi level are averaged over about 0.1 eV, so beside a steep edge they take in its tail.", "The rest of the states lies in shells that aren't named, such as most elements' outer s, or in no orbital, as between the atoms. Most metals' empty p shells aren't projected on, so their neighbours' counts and shares take in part of that weight.", "The d shell of Sm is wide enough to take in part of the neighbours' states, so its weight in the filled states and at the Fermi level can be too high.", "These states are calculated without spin–orbit coupling, which would split Sb 5p.", "The remaining notes are on the crystal's structure and ground state.", "Sm is calculated as trivalent, with its 4f electrons held in the core, so their moment and levels are left out. Its PAW file is pslibrary's, regenerated with an added f projector that was set by agreement with VASP.", "r²SCAN puts the magnetic metals Cr, Fe and Co too low in energy beside many of their compounds, so one that has been made can seem unstable, most of all where that element is among its competing phases.", "The ground state's values with spin–orbit coupling are our DFT code's without it, plus the changes that VASP finds in r²SCAN, since our DFT code can't add it with our PAW files that hold 4f electrons in the core.", "r²SCAN can give a metal moments that are too large, or that the real one lacks, and can choose the wrong order."], "caution": "The crystal's structure or ground state is in some doubt; see the notes after the results.", "structure": {"origin_choice": 2, "cell": {"a": 4.362, "c": 9.681}, "sites": [["Sm", "2c", 0.25, 0.25, 0.2388], ["Co", "2a", 0.75, 0.25, 0], ["Sb", "2b", 0.75, 0.25, 0.5], ["Sb", "2c", 0.25, 0.25, 0.8643]], "relaxed_in": "r²SCAN", "starting_structure": "a calculated one from the Materials Project"}, "values": {"filled_shells": {"Sm 5d": {"electrons_per_atom": 2.3, "centre_eV": -2.7, "lower_mark_eV": null, "upper_mark_eV": -0.6}, "Co 3d": {"electrons_per_atom": 7.9, "centre_eV": -1.96, "lower_mark_eV": -3.7, "upper_mark_eV": -0.6}, "Sb 5s": {"electrons_per_atom": 1.6, "centre_eV": -9.75, "lower_mark_eV": -11.3, "upper_mark_eV": -5.2}, "Sb 5p": {"electrons_per_atom": 3.5, "centre_eV": -3.28, "lower_mark_eV": -5.8, "upper_mark_eV": -1.1}}, "states_at_the_fermi_level_per_eV_per_atom": 0.39, "mean_states_per_eV_per_atom_in_ranges_from_the_fermi_level": {"−1.5 to 0 eV": 0.85, "−0.3 to 0 eV": 0.5, "0 to 0.3 eV": 0.33, "0 to 1.5 eV": 0.45}, "shares_at_the_fermi_level_percent": {"Co 3d": 37, "Sb 5p": 33, "Sm 5d": 21, "Sb 5s": 4, "the rest": 6}, "states_at_the_fermi_level_per_eV_per_atom_of_its_element": {"Sm 5d": 0.32, "Co 3d": 0.57, "Sb 5s": 0.03, "Sb 5p": 0.25}}, "ground_state": {"method": "r²SCAN", "program": "our DFT code", "energy_above_hull_meV_per_atom": 88, "magnetic_order_without_4f_moments": "antiferromagnetic"}, "notes_on_the_results": {"notes": ["Part of Sm 5d lies far down, among the s bands, which pull its lower mark down to −8.1 eV, so that isn't given as a value.", "Within 1.5 eV of the Fermi level the density of states, per eV and atom and averaged over about 0.1 eV, is highest (1.09) at −0.95 eV. Within 1.5 eV of the Fermi level it is lowest (0.25) at the upper end of that range.", "The remaining notes are on the crystal's structure and ground state.", "In its magnetic order, a distortion strains the crystal by up to 0.2% and shifts atoms by up to 0.04 Å, which is averaged out in the structure that is given."]}, "run_times": {"this_property": ["Our DFT code, r²SCAN single point with density of states (32 atoms, 72 k-points, 462-point k-mesh for the density of states, spin-polarised): 4.6 min on 16 vCPUs (AMD EPYC)."]}}